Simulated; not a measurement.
{"formula": "Fe2IrSi", "space_group": "F-43m", "property": "relaxed structure and formation energy", "method": {"name": "r²SCAN", "program": "dft", "known_error": "On magnetic metals in our tests, it missed measured formation enthalpies by 0.08 eV per atom and volumes by 2% on average. Its competing phases and elements may have used any of our builds. Put on one zero, their energies agreed within 0.13 meV per atom in nine of ten, but about one magnetic run in fifty ended in another state."}, "notes": ["A learned potential took the relaxation's first steps, and DFT finished it. No distortion of lower symmetry was looked for, except any that an order of spins or orbitals brings, so the crystal may be unstable against one.", "The values with spin–orbit coupling rest on a further run, with no atom moved and the spins started along c. All the others leave it out.", "The hull is built from a list of measured and predicted phases of these elements, in the same method. Most of those were relaxed by a learned potential and then loosely by DFT, which in a few left the potential's cell as it was.", "In our tests the cohesive energies of 22 transition metals missed by 0.4 eV per atom on average, and a compound carries its elements' errors in proportion.", "The states at the Fermi level are averaged over about 0.1 eV.", "A label such as Fe1 counts that element's sites, in the structure's order.", "The formation energy is relative to ferromagnetic bcc Fe, fcc Ir and diamond Si.", "r²SCAN puts the magnetic metals Cr, Fe and Co too low in energy beside many of their compounds, so one that has been made can seem unstable, most of all where that element is among its competing phases. In our tests, the formation energies of CoSb, Co₂P, Zr₂Co, HfCo₂, FeGe, FeSi and Cr₃Si lay about 0.1 to 0.2 eV per atom above measured ones, but those of Pt's alloys with Cr or Fe (CrPt₃, FePt, FePt₃ and Fe₃Pt) lay about as far below.", "r²SCAN can give a metal moments that are too large, or that the real one lacks, and can choose the wrong order."], "values": {"formation_energy_eV_per_atom": -0.37, "energy_above_hull_meV_per_atom": 29, "cohesive_energy_eV_per_atom": 5.65, "band_gap_eV": 0.0, "states_at_fermi_level_per_eV_per_atom": 0.41, "unenhanced_sommerfeld_coefficient_mJ_per_K2_per_mol_of_atoms": 0.96, "density_g_per_cm3": 11.31, "volume_Å3_per_atom": 12.18, "magnetic_order": "ferromagnetic", "kind_of_order_is_decided_in_this_method": true, "net_moment_μB_per_formula_unit": 5.14, "formation_energy_with_spin_orbit_eV_per_atom": -0.363, "band_gap_with_spin_orbit_eV": 0.0, "states_at_fermi_level_with_spin_orbit_per_eV_per_atom": 0.39, "dimensions_of_bonding": 3, "is_polar": false, "nearest_neighbours_Å": {"Fe–Fe": 2.51, "Fe–Ir": 2.51, "Fe–Si": 2.51}, "neighbours": {"Fe1": "4 Fe at 2.51 Å, 4 Si at 2.51 Å and 6 Ir at 2.90 Å", "Fe2": "4 Ir at 2.51 Å, 4 Fe at 2.51 Å and 6 Si at 2.90 Å", "Ir": "10 Fe (4 at 2.51 and 6 at 2.90 Å) and 4 Si at 2.51 Å", "Si": "10 Fe (4 at 2.51 and 6 at 2.90 Å) and 4 Ir at 2.51 Å"}, "lowest_mixture_of_other_formulas": [{"formula": "IrSi", "space_group": "Pnma", "share_of_atoms": 0.419, "formation_energy_eV_per_atom": -0.731, "structure_is_from": "the Materials Project"}, {"formula": "Fe8Si", "space_group": "C2/m", "share_of_atoms": 0.365, "formation_energy_eV_per_atom": -0.115, "structure_is_from": "our own calculations"}, {"formula": "Fe13Ir3", "space_group": "P4/mmm", "share_of_atoms": 0.216, "formation_energy_eV_per_atom": -0.133, "structure_is_by_analogy": true}], "energy_above_that_mixture_meV_per_atom": 7}, "structure": {"cell": {"a": 5.798}, "sites": [["Fe", "4a", 0, 0, 0], ["Fe", "4c", 0.25, 0.25, 0.25], ["Ir", "4b", 0.5, 0.5, 0.5], ["Si", "4d", 0.75, 0.75, 0.75]], "relaxed_in": "r²SCAN", "before_relaxation": {"source": "a calculated one, made by putting other elements into a structure from the Materials Project or the Crystallography Open Database and relaxing it with the learned potential PET-OMat", "space_group": "F-43m", "cell": {"a": 5.825}, "sites": [["Fe", "4a", 0, 0, 0], ["Fe", "4c", 0.25, 0.25, 0.25], ["Ir", "4b", 0.5, 0.5, 0.5], ["Si", "4d", 0.75, 0.75, 0.75]]}}, "notes_on_the_results": {"notes": ["The crystal lies 29 meV per atom above another structure of this formula, one from our own calculations in space group P4/nmm. That structure has a formation energy of −0.399 eV per atom and 12.1 Å³ per atom, and is listed with 8 atoms in its primitive cell. On its own mesh of k-points, that structure's gap is zero in r²SCAN.", "The relaxed crystal is itself among the listed phases, one built by analogy with a form of Fe₂CoSi."]}, "run_times": {"relaxation_and_ground_state": ["The learned potential PET-OMat, first guess at the structure, which DFT may not use (4 atoms): 10 s on 4 vCPUs (Intel Xeon).", "r²SCAN single point, 2 runs (4 atoms, spin-polarised): 6 s (6×6×6 k-mesh) and 10 s (9×9×9 k-mesh, light settings) on 4 vCPUs (Intel Xeon 6975P-C).", "r²SCAN relaxation, 4 runs (spin-polarised): from 7 s (4 atoms, 9×9×9 k-mesh, 5 steps) to 33 s (8 atoms, 500 k-points, 6 steps) on 4 vCPUs, summing to 82 s.", "r²SCAN single point, 16 runs: from 3 s (4 atoms, 1,024 k-points, light settings) to 40 s (16 atoms, 256 k-points, spin-polarised, light settings) on 4 vCPUs, summing to 3.3 min.", "r²SCAN single point with band energies (4 atoms, 16×16×16 k-mesh, bands at 145 k-points, spin-polarised): 15 s on 4 vCPUs (Intel Xeon 6975P-C).", "r²SCAN single point with density of states (4 atoms, 14×14×14 k-mesh, spin-polarised): 11 s on 4 vCPUs (Intel Xeon 6975P-C).", "r²SCAN+SOC single point with density of states (4 atoms, 14×14×14 k-mesh): 3.5 min on 4 vCPUs (AMD EPYC 9R45).", "Together these used 36 vCPU-minutes."]}}